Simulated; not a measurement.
{"formula": "Y2Ni3PdSi4", "space_group": "P-4m2", "property": "plasma frequency and Fermi velocity", "method": {"name": "r²SCAN", "program": "The DFT code and BoltzTraP2 26.3.1", "known_error": "In our tests on 28 metals, its plasma frequencies missed the measured ones by 13% in the median and were mostly too high, most of all in the magnets Fe and FeSn, at 1.7 and 2.6 times the measured."}, "notes": ["BoltzTraP2 interpolated the bands from 2142 irreducible k-points. The sums over the Fermi surface are at 300 K, without spin–orbit coupling. The plasma frequency is Drude's, unscreened. All electrons are taken to have one mean free path λ, which isn't calculated. Correlations that make electrons heavier are left out."], "values": {"plasma_frequency_eV": 4.93, "rms_fermi_velocity_1e5_m_per_s": 5.45, "resistivity_times_mean_free_path_1e-16_ohm_m2": 11.4, "lowest_plasma_frequency_eV": 4.14, "highest_plasma_frequency_eV": 5.29, "resistivity_times_mean_free_path_along_best_axis_1e-16_ohm_m2": 9.75, "resistivity_times_mean_free_path_along_worst_axis_1e-16_ohm_m2": 17.4}, "structure": {"cell": {"a": 3.974, "c": 9.618}, "sites": [["Y", "2g", 0, 0.5, 0.2577], ["Ni", "1a", 0, 0, 0], ["Ni", "2g", 0, 0.5, 0.6214], ["Pd", "1b", 0.5, 0.5, 0], ["Si", "1c", 0.5, 0.5, 0.5], ["Si", "1d", 0, 0, 0.5], ["Si", "2g", 0, 0.5, 0.8601]], "relaxed_in": "r²SCAN", "starting_structure": "a calculated one from the Alexandria database"}, "ground_state": {"method": "r²SCAN", "program": "dft", "energy_above_hull_meV_per_atom": 11, "magnetic_order": "none"}, "notes_on_the_results": {"notes": ["The plasma frequency is 5.29 eV in the ab plane and 4.14 along c, with a root mean square of 4.93. On their own k-mesh, these sums have 0.48 states per eV and atom at the Fermi level.", "The resistivity times λ is 9.75 × 10⁻¹⁶ Ω m² in the ab plane and 17.4 along c, with a harmonic mean of 11.4."]}, "run_times": {"this_property": ["r²SCAN single point with band energies (10 atoms, 294 k-points, bands at 60 k-points): 21 s on 4 vCPUs (AMD EPYC).", "r²SCAN single point with band energies, 9 runs (10 atoms, 294 k-points): from 10 s (bands at 140 k-points) to 29 s (bands at 1,071 k-points) on 16 vCPUs (AMD EPYC), summing to 3.3 min.", "BoltzTraP2, band interpolation and Boltzmann transport, 5 runs (10 atoms, 6 bands): from 4 s (140 irreducible k-points) to 40 s (2,142 irreducible k-points) on 4 vCPUs (AMD EPYC), summing to 64 s.", "Together these used 59 vCPU-minutes."]}}